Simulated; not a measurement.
{"capacitor": "A film of tetragonal (P4mm) BaTiO₃ (001), 17 cation planes thick, ending in BaO, at −3% strain, between Pt(001) electrodes", "model": "It's a periodic stack at 0 K, which starts as one domain with abrupt, coherent interfaces, though the search may move their outermost anions. One slab of the electrode joins the film's top to the next image's bottom, which shorts the capacitor. The cell's area is 14.8 Å², each plane has 1 of the film's cations, and the electrodes are strained onto it. The strain is biaxial, and counted from the stress-free polar bulk. Below, the bulk is a crystal that is held at the film's lattice in the plane, and relaxed across it. All but three planes at each face of the film move sideways as one, so in its middle the octahedra can't tilt, nor the film polarise in its plane. Each electrode is centred on the fourfold axis of a simple perovskite's cell, and the stack is held to whatever symmetry it has.", "method": "Plane-wave PAW DFT in VASP 6.6.1 at 520 eV, with 6 irreducible k-points, Gaussian smearing of 0.15 eV and no spin. For each face the learned potential PET-MAD proposed structures, from the registries that keep a simple perovskite's fourfold axis, at one orientation of the electrode. The whole stack's atoms and its third cell vector were then relaxed in r²SCAN+rVV10, with PET-MAD proposing the steps. Every other method is a single point on that structure. A barrier is the distance from the Fermi level to the film's band edge, extrapolated to its outermost cations along the straight line of the electrostatic potential at its middle's atoms, whose slope is the field. In a polar (001) fluorite that line is fitted with a tail from each face, which falls to 31% a plane, so its field is the one that the middle would have without the faces' distortions. r²SCAN+rVV10's edges are those of a crystal that repeats the film's middle, on a Γ-centred mesh and without spin–orbit coupling. Each other method's edges are those, moved by its difference from r²SCAN+rVV10 in the bulk. r²SCAN+rVV10, PBEsol, LDA and RPBE, whose gaps are too small, are each self-consistent in the whole stack, as is TASK, whose gap is wider. The values with HSE06's edges keep r²SCAN+rVV10's potential and Fermi level in the stack. The polarisation is the Berry phase of the crystal that repeats the middle, and the displacement field adds the electrons' response to the film's field, by PBEsol's optical permittivity. A layer's offset is null where it lacks a fifth or more of the bulk's anions. A contact is a pair within 1.2 times the sum of its covalent radii, and isn't a bond where anions lie between two metals.", "known_errors": "These ideal interfaces miss our marks against measured ones, which are rough, oxidised and full of defects. Our 52 barriers with HSE06's edges are a mean of 0.6 eV (28%) off, counting three that we couldn't calculate as wholly wrong, and their changes between electrodes 0.47 eV (94%), with 71% of signs right. In GaN the Fermi level always came out too near the valence band, by up to 1.2 eV. In our own tests, HSE06 in the whole stack differed from its edges alone by a mean of 0.15 eV, and by up to 0.7 (25%). An electrode twice as thick moved two stacks' barriers by up to 0.07 eV (3%), and Quantum ESPRESSO matched VASP's PBEsol barriers to a mean of 0.01 eV (under 1%). The barriers' changes on switching also miss our mark. Eight are a mean of 0.7 eV (130%) from measured ones, which is worse than guessing no change. SrRuO₃'s screening length on BaTiO₃ is 2.1 and 3.4 times two measured ones. An electrode twice as thick moved two stacks' changes by 0.05 eV (14 and 10%). Faces of nearly the same energy can have very different barriers, and the search can miss a lower one. Between HfO₂, Hf₀.₅Zr₀.₅O₂ and ZrO₂ on one electrode, beyond the usual shift between those films, 30% of the barriers differed by over 0.25 eV (14% of their mean), and the worst by 2.5 eV, which can reverse the change on switching. So such a difference may come from the face that was found, and not from the film or electrode.", "numerical_checks": "The relaxation took 8 DFT points, and left a largest force of 0.020 eV/Å. A single point with spin kept some moments, but changed the energy by under 0.005 eV a cell, which is too little to tell whether the stack is magnetic. A finer k-mesh moves PBEsol's barriers by up to 0.033 eV (1.7% of its gap), and the voltage across the film from 0.293 to 0.332 V (by 13%).", "the_film's_bulk": {"lattice": "held at the film's in the plane", "atoms_in_its_cell": 5, "that_cell's_r²SCAN+rVV10_edges_A": [3.846, 3.846, 4.276], "angles_deg": [90.0, 90.0, 90.0], "gaps_eV": {"r²SCAN+rVV10": 2.31, "PBEsol": 1.89, "LDA": 1.83, "RPBE": 1.98, "TASK": 2.71, "HSE06": 3.45}, "the_polar_phase's_r²SCAN+rVV10_polarisation_across_the_film_uC_per_cm2": 52.2, "its_PBEsol_optical_permittivity": 5.11}, "the_electrodes": {"crystal": "fcc Pt", "face": "Pt(001)", "r²SCAN+rVV10_bulk_a_b_c_A": [3.935, 3.935, 3.935], "principal_strains_to_fit_the_film_percent": [-2.3, -2.3], "atomic_planes": 5, "atoms_in_its_first_plane": {"Pt": 2}}, "on_switching": {"about": "The downward state is the upward one inverted. Each electrode keeps one registry in both polarities, but its bonding can change. The effective screening length is ε₀ times the barrier's change over the displacement field's, and is negative where that bonding outweighs the imperfect screening.", "either_electrode": {"electron_barrier_with_the_polarisation_pointing_away_less_towards_it_eV": {"r²SCAN+rVV10": -0.3, "PBEsol": -0.29, "LDA": -0.25, "RPBE": -0.26, "TASK": -0.29, "the_methods_agree_in_sign": "yes", "PBEsol_on_a_finer_k-mesh": -0.33}, "r²SCAN+rVV10_effective_screening_length_A": -0.024}}, "polarised_upwards": {"outcome": "It stays polar, with 104% of the bulk's polarisation across its middle.", "between_the_outermost_cation_planes_A": 34.45, "barriers_at_the_bottom_and_top_eV": {"HSE06's edges on r²SCAN+rVV10's line-up": {"for_electrons": [0.92, 1.22], "for_holes": [2.53, 2.23]}, "r²SCAN+rVV10": {"for_electrons": [0.51, 0.81], "for_holes": [1.81, 1.5]}, "PBEsol": {"for_electrons": [0.36, 0.65], "for_holes": [1.53, 1.24]}, "LDA": {"for_electrons": [0.3, 0.55], "for_holes": [1.53, 1.28]}, "RPBE": {"for_electrons": [0.4, 0.67], "for_holes": [1.58, 1.31]}, "TASK": {"for_electrons": [0.67, 0.96], "for_holes": [2.05, 1.76]}, "PBEsol_on_a_finer_k-mesh": {"for_electrons": [0.35, 0.68], "for_holes": [1.54, 1.21]}}, "upward_field_in_the_film_MV_per_cm": {"r²SCAN+rVV10": 0.9, "PBEsol": 0.8, "LDA": 0.7, "RPBE": 0.8, "TASK": 0.8}, "r²SCAN+rVV10_in_the_middle": {"upward_polarisation_of_its_structure_at_no_field_uC_per_cm2": 54.5, "upward_displacement_field_uC_per_cm2": 54.9, "strain_across_the_film_percent": 0.4}, "r²SCAN+rVV10_cation_planes_from_the_bottom": {"height_A": [0.0, 2.27, 4.32, 6.55, 8.62, 10.84, 12.91, 15.13, 17.2, 19.43, 21.5, 23.72, 25.79, 28.02, 30.1, 32.32, 34.45], "cations'_offset_above_their_layer's_anions_A": [0.52, 0.26, 0.25, 0.25, 0.26, 0.25, 0.26, 0.25, 0.26, 0.25, 0.27, 0.25, 0.26, 0.25, 0.27, 0.24, 0.34], "that_offset_in_the_bulk_A": [0.24, 0.24, 0.24, 0.24, 0.24, 0.24, 0.24, 0.24, 0.24, 0.24, 0.24, 0.24, 0.24, 0.24, 0.24, 0.24, 0.24], "states_at_the_Fermi_level_per_eV_and_cation": [0.016, 0.011, 0.00017, 0.00066, 6.4e-06, 3.7e-05, 3.4e-07, 2.3e-06, 2.3e-08, 1.1e-06, 3.4e-08, 1.5e-05, 1.2e-06, 0.0003, 0.00012, 0.0057, 0.02], "cations'_mean_Bader_charge_e": [1.52, 2.25, 1.56, 2.26, 1.56, 2.26, 1.56, 2.26, 1.56, 2.26, 1.56, 2.26, 1.56, 2.27, 1.56, 2.26, 1.53]}, "r²SCAN+rVV10_interfaces": {"bottom": {"outermost_cations_to_the_electrode's_first_plane_A": 2.78, "that_plane's_buckling_A": 0.43, "outermost_non-metals'_heights_beyond_those_cations_A": {"O": [0.52]}, "contacts_from_the_film_to_the_electrode": [{"pair": "O–Pt", "per_nm2": 6.8, "shortest_and_mean_A": [2.04, 2.04]}, {"pair": "Ba–Pt", "per_nm2": 33.8, "shortest_and_mean_A": [2.99, 3.59]}], "Bader_charge_of_the_electrode's_nearer_half_e_per_nm2": 0.24, "outermost_non-metals'_mean_Bader_charges_e": {"O": -1.15}, "search": "Of 4 structures relaxed on PET-MAD, no other was distinct and low enough to try in DFT."}, "top": {"outermost_cations_to_the_electrode's_first_plane_A": 3.09, "that_plane's_buckling_A": 0.03, "outermost_non-metals'_heights_beyond_those_cations_A": {"O": [-0.34]}, "contacts_from_the_film_to_the_electrode": [{"pair": "Ba–Pt", "per_nm2": 33.8, "shortest_and_mean_A": [3.1, 3.9]}], "Bader_charge_of_the_electrode's_nearer_half_e_per_nm2": -2.44, "outermost_non-metals'_mean_Bader_charges_e": {"O": -1.25}, "search": "Of 4 structures relaxed on PET-MAD, no other was distinct and low enough to try in DFT."}}, "r²SCAN+rVV10_structure": {"formula": "Ba9O25Ti8Pt10", "cell_A": [[3.846, 0.0, 0.0], [0.0, 3.846, 0.0], [0.0, 0.0, 48.475]], "atoms_x_y_z_A": "Pt 1.92 0.00 -4.85; Pt 0.00 1.92 -4.85; Pt 0.00 0.00 -2.99; Pt 1.92 1.92 -2.57; O 1.92 1.92 -0.52; Ba 0.00 0.00 0.00; O 1.92 0.00 2.01; O 0.00 1.92 2.01; Ti 1.92 1.92 2.27; O 1.92 1.92 4.07; Ba 0.00 0.00 4.32; O 1.92 0.00 6.30; O 0.00 1.92 6.30; Ti 1.92 1.92 6.55; O 1.92 1.92 8.35; Ba 0.00 0.00 8.62; O 1.92 0.00 10.59; O 0.00 1.92 10.59; Ti 1.92 1.92 10.84; O 1.92 1.92 12.64; Ba 0.00 0.00 12.91; O 1.92 0.00 14.89; O 0.00 1.92 14.89; Ti 1.92 1.92 15.13; O 1.92 1.92 16.94; Ba 0.00 0.00 17.20; O 1.92 0.00 19.18; O 0.00 1.92 19.18; Ti 1.92 1.92 19.43; O 1.92 1.92 21.23; Ba 0.00 0.00 21.50; O 1.92 0.00 23.48; O 0.00 1.92 23.48; Ti 1.92 1.92 23.72; O 1.92 1.92 25.53; Ba 0.00 0.00 25.79; O 1.92 0.00 27.77; O 0.00 1.92 27.77; Ti 1.92 1.92 28.02; O 1.92 1.92 29.82; Ba 0.00 0.00 30.10; O 1.92 0.00 32.08; O 0.00 1.92 32.08; Ti 1.92 1.92 32.32; O 1.92 1.92 34.11; Ba 0.00 0.00 34.45; Pt 1.92 1.92 37.53; Pt 0.00 0.00 37.56; Pt 1.92 0.00 39.55; Pt 0.00 1.92 39.55; Pt 1.92 1.92 41.55; Pt 0.00 0.00 41.62"}}, "run_times": ["r²SCAN+rVV10 relaxation of the film's bulk crystal in VASP, 2 runs (5 atoms): 332 to 494 s each on 32 vCPUs (AMD EPYC).", "r²SCAN+rVV10, PBEsol, LDA, RPBE, TASK band edges of the film's bulk crystal in VASP (5 atoms): 63 s on 32 vCPUs (AMD EPYC).", "HSE06 band edges of the film's bulk crystal in VASP (5 atoms): 1,057 s on 32 vCPUs (AMD EPYC).", "r²SCAN+rVV10 Berry phases and PBEsol optical permittivity of the film's bulk crystal in VASP (5 atoms): 450 s on 32 vCPUs (AMD EPYC).", "r²SCAN+rVV10 relaxation of an electrode's bulk crystal in VASP (4 atoms): 309 s on 16 vCPUs (AMD EPYC).", "search for an interface's structure with the learned potential PET-MAD, 2 runs (27 atoms): 31 to 44 s each on 8 vCPUs (AMD EPYC).", "first relaxation of a capacitor with the learned potential PET-MAD (52 atoms): 14 s on 8 vCPUs (AMD EPYC).", "r²SCAN+rVV10 relaxation of a capacitor in VASP, with steps from PET-MAD (52 atoms): 1,658 s on 32 vCPUs (AMD EPYC).", "r²SCAN+rVV10 single point of a capacitor in VASP, with Bader charges by critic2 (52 atoms): 326 s on 32 vCPUs (Intel Xeon).", "PBEsol, LDA, RPBE single points of a capacitor in VASP (52 atoms): 318 s on 32 vCPUs (AMD EPYC).", "PBEsol single point of a capacitor in VASP (52 atoms): 375 s on 32 vCPUs (AMD EPYC).", "r²SCAN+rVV10 single point of a capacitor with spin in VASP (52 atoms): 639 s on 32 vCPUs (AMD EPYC).", "TASK single point of a capacitor in VASP (52 atoms): 420 s on 32 vCPUs (Intel Xeon).", "r²SCAN+rVV10 band edges and Berry phase of a crystal that repeats the film's middle in VASP (5 atoms): 69 s on 32 vCPUs (AMD EPYC)."]}